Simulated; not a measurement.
{"formula": "CrTa2F12", "space_group": "P-1", "property": "lattice thermal conductivity", "of": {"temperature_K": 600}, "method": {"name": "the phonons' Boltzmann equation with three-phonon, four-phonon and isotope scattering but none by spins, and wave-like tunnelling between branches, on forces from r²SCAN+U+rVV10", "program": "The DFT code, phono3py 4.13 and FourPhonon 1.3, with our own scripts for the force constants", "known_error": "In our tests near 300 K, some in PBEsol, crystals that were too anharmonic for this method or had imaginary modes came out at 0.3 to 4 times the measured value."}, "notes": ["The crystal is taken as perfectly ordered, and any mixing of its elements on one kind of site, as in a solid solution, would usually lower the conductivity, and greatly if their masses differ widely.", "The forces are those of the ferromagnetic state that was calculated, at 0 K. Heat that the spins carry is left out, and so is their scattering of phonons. That scattering would lower the lattice's part, above all where the spins are disordered. In our test at 300 K, MnF₂, MnO and MnTe, and NiO and Fe₂O₃ with a U, came out at 0.7 to 1.4 times their measured conductivities, but Cr₂O₃ at 3.4 times.", "An element's sites are numbered in the order in which the structure lists them.", "Wavevectors q are in the reciprocal axes of the conventional cell.", "The values leave out spin–orbit coupling.", "The remaining notes are on the crystal's structure and ground state.", "In our tests on five chlorides and bromides, the gap in r²SCAN with a U was up to 1.5 eV too narrow. We have tested no fluoride, whose gap may be several eV too narrow.", "r²SCAN+U+rVV10 can choose the wrong magnetic order, or give one to a crystal that really has none."], "caution": "Some of these results are doubtful; see the notes after them.", "structure": {"cell": {"a": 4.976, "b": 5.408, "c": 8.774, "alpha": 75.84, "beta": 87.84, "gamma": 63.07}, "sites": [["Cr", "1a", 0, 0, 0], ["Ta", "2i", 0.2239, 0.5175, 0.7232], ["F", "2i", 0.1891, 0.2595, 0.9237], ["F", "2i", 0.191, 0.2542, 0.2793], ["F", "2i", 0.1922, 0.2688, 0.6215], ["F", "2i", 0.2532, 0.7405, 0.8675], ["F", "2i", 0.2884, 0.746, 0.5475], ["F", "2i", 0.3514, 0.7116, 0.2144]], "relaxed_in": "r²SCAN+U+rVV10 (U = 1 eV on Cr)", "starting_structure": "a guess, made by putting other elements into another crystal's structure, and relaxing or resizing it with learned potentials"}, "values": {"conductivity_W_per_m_K": null}, "ground_state": {"method": "r²SCAN+U+rVV10", "program": "dft", "energy_above_hull_meV_per_atom": 0, "magnetic_order": "ferromagnetic", "kind_of_order_is_decided_in_this_method": false}, "notes_on_the_results": {"notes": ["The conductivity isn't settled, since at 600 K the calculated widths of its phonons are on average 18.0% of their frequencies, counting none as over 100%, and we trust this perturbation theory only up to 8%. Without four-phonon scattering, whose calculated rates are unsure once they are so high, the mean width would be 7.7%. The fitted force constants give no imaginary phonon.", "Much of the heat would pass by tunnelling between modes, which this method overestimates in a crystal of weakly bound layers, chains or molecules. The solution itself came to 0.85 W/(m K), as a mean over directions. That and the figures below may be far off, and count as no values. In our tests, crystals that were too anharmonic mostly came out at 0.4 to 0.9 times their measured conductivities, but CuI at 4 times. The force constants were fitted to the forces in 142 randomly displaced supercells, with Born charges found by perturbation theory with PBEsol+U, on the crystal as relaxed in that, with a U of 2.8 eV on Cr.", "By direction, the solution came to 0.81 W/(m K) along a, 1.01 along b and 0.80 along c, and its principal values are 0.70, 0.83 and 1.01. The lowest lies 39° from the normal to b and c. The lowest isn't settled, since much of it is tunnelling between modes, which this method overestimates across weakly bound layers or chains.", "The heat capacity is 2.88 MJ/(m³ K). In displacements as large as classical thermal motion's, the cubic forces are 26% of the harmonic ones. The strongest bonds set that figure, which says little of a loosely held atom. Over all the modes, most of which carry little heat, the phonons' widths are on average 18.0% of their frequencies, and would be 7.7% without four-phonon scattering. Four-phonon collisions make 39% of the scattering of those that carry the heat.", "Half of the heat is carried by phonons below 37 cm⁻¹, and nine tenths below 474, in a spectrum that reaches 737 and whose widest gap runs from 385 to 435. Half is carried by free paths of over 2.1 nm, in modes that hold 1.3% of the heat capacity. Half is carried by phonons that are faster than 1.6 km/s, and half by those that live longer than 1.4 ps. These medians follow whichever modes still carry the heat, so more scattering can raise them.", "By frequency, in steps of 100 cm⁻¹ from zero, the shares of the heat are 75, 6, 7, 1, 2 and 6%, with 4% above 600. By branch, counted from the lowest at each wavevector, the first 6 carry 22, 23, 22, 2, 2 and 2%, and the other 39 together 27%.", "These are the 8 modes with the largest shares of the heat on this mesh of 495 wavevectors, each with its number of equivalent wavevectors, its frequency, speed and lifetime, and their joint share: branch 3 at q = (0, 1/9, 0), ×2, 25 cm⁻¹, 3.2 km/s, 6.0 ps, 2.9%; branch 3 at q = (1/11, 0, 0), ×2, 17 cm⁻¹, 2.7 km/s, 7.5 ps, 2.4%; branch 1 at q = (1/11, 0, 0), ×2, 9 cm⁻¹, 2.1 km/s, 12 ps, 2.2%; branch 3 at q = (1/11, 1/9, 0), ×2, 22 cm⁻¹, 2.9 km/s, 4.4 ps, 1.8%; branch 2 at q = (1/11, 0, 0), ×2, 13 cm⁻¹, 2.1 km/s, 8.4 ps, 1.6%; branch 2 at q = (0, 1/9, 0), ×2, 14 cm⁻¹, 2.1 km/s, 7.7 ps, 1.6%; branch 3 at q = (0, 0, 1/5), ×2, 21 cm⁻¹, 2.5 km/s, 4.2 ps, 1.5%; branch 3 at q = (1/11, 1/9, 1/5), ×2, 27 cm⁻¹, 2.9 km/s, 2.9 ps, 1.2%. The modes nearest Γ also stand for the longer waves that the mesh misses, so their shares, and those of the lowest frequencies, depend on the mesh. The four-phonon rates are sampled at random, so the lifetime and share of a mode that is scattered mostly that way can be far off.", "It would be 34% higher without four-phonon scattering, the same with one isotope of each element, and the same by relaxation times. Tunnelling between modes gives 65% of it, or 0.55 W/(m K), which is left out of the shares of the heat above. Our own correction for the longest sound waves, which phono3py's mesh samples poorly, gives 4% of the conductivity. In grains of 100 nm, whose walls scatter every phonon, it is 0.83 W/(m K), or 98% as much. That includes 0.55 W/(m K) of tunnelling, which was calculated again with the walls' scattering added to the modes' widths. Of the heat in those grains, tunnelling aside, half is carried below 38 cm⁻¹ and nine tenths below 510, and the lowest three branches carry 65%. Tunnelling isn't calculated again for the mean values without four-phonon scattering and with one isotope of each element, but is held at 0.55 W/(m K).", "By the fitted force constants, the lowest optical mode at Γ is 56 cm⁻¹, with 60% of its kinetic energy on Ta and 40% on F (11% on F4); and the lowest mode of the waves that double the cell, at q = (0, 0, 1/2), is 24 cm⁻¹, moving the atoms mostly along b, with 55% of its kinetic energy on Ta and 35% on F. Under 40 cm⁻¹ the fit can be off by tens of cm⁻¹, and can hide a weak instability. A mode can be low because its atoms are heavy, so these shares needn't show which atom is held most loosely.", "At 600 K its phonons are strongly damped. Heat then also shifts their frequencies, which is left out, and can change the value by a third or more.", "A separate calculation of its harmonic spectrum, by frozen waves, found no imaginary mode at its own wavevectors.", "The remaining notes are on the crystal's structure and ground state.", "The lowest calculated mixture of competing phases rests on the fitted energy of Cr, with which that metal's compounds are usually off by 0.1 eV for each of its atoms, and seldom by over 0.3. Alloys and other metal-rich compounds of Cr are left out in r²SCAN+U+rVV10, and one of them might lower the mixture.", "The magnetic order is undecided, since the lowest states are too close to rank with confidence."]}, "run_times": {"this_property": ["Drawing of randomly displaced supercells: 2 s on 4 vCPUs (AMD EPYC).", "r²SCAN+U+rVV10 single point, 146 runs (spin-polarised): from 16 s (45 atoms, 2×2×2 k-mesh) to 82 s (75 atoms, 12 k-points) on 16 vCPUs, summing to 80 min.", "PBEsol+U single point, 4 runs (15 atoms, spin-polarised): from 12 s (24 k-points, light settings) to 22 s (60 k-points) on 4 vCPUs (AMD EPYC), summing to 65 s.", "PBEsol+U search for the lowest filling of the orbitals, 2 runs (15 atoms, spin-polarised, light settings): 8 s (12 k-points) and 13 s (18 k-points) on 4 vCPUs (AMD EPYC).", "PBEsol+U relaxation, 3 runs (15 atoms, spin-polarised): from 15 s (48 k-points, 2 steps) to 32 s (60 k-points, 12 steps) on 16 vCPUs (AMD EPYC), summing to 78 s.", "PBEsol+U single point with band energies, 2 runs (15 atoms, 168 k-points, spin-polarised): 24 s (bands at 133 k-points) and 30 s (bands at 59 k-points) on 16 vCPUs (AMD EPYC).", "PBEsol+U DFPT permittivity and Born charges with their ground state (15 atoms, 75 k-points, further k-points of its own for the field's response, spin-polarised): 40 s on 16 vCPUs (AMD EPYC).", "phono3py and FourPhonon, phonon Boltzmann transport with three-phonon scattering and randomly sampled four-phonon processes, after a fit of force constants to given forces (15 atoms, 495 three-phonon q-points): 8.7 min on 16 vCPUs (AMD EPYC).", "Together these used 25 vCPU-hours."]}}